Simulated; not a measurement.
{"fragment": "CNC(CH2)NC", "formula": "C4H2N2", "face": "Ru(0001)", "about": "Part of a network of reactions for the thermal atomic layer deposition of Ru on itself. The slab was cut from the crystal at rev-vdW-DF2's lattice (a = 2.711, c = 4.276 Å), and is 6.4 Å thick, with its lowest 50% of atoms held. In rev-vdW-DF2's tests of this slab with Cl, CO and an adatom, a finer k-mesh than the energies' moved an energy of adsorption by up to 0.01 eV (0.5%), a wider cell (where the site was the same) by 0.01 eV (0.6%), and more held layers by 0.07 eV (3.3%), where the percentages are of those energies' mean size.", "method": "Plane-wave PAW DFT. rev-vdW-DF2 made the structures and vibrations, from starts that learned potentials proposed, and r²SCAN+rVV10, optB88-vdW and RPBE are single points on those structures. optB88-vdW is close kin to rev-vdW-DF2, so their agreement shows little, and RPBE has no dispersion, so it binds large fragments too weakly. A star marks what is adsorbed. Each fragment is alone in its cell on a clean face, where a film that grows is crowded and rough. Energies are electronic, with no zero-point energy unless they say so. The slab is Ru64, with its lowest 32 atoms held, in a cell of 1.02 nm² by 25 Å, with a dipole correction. Its k-mesh is 2×2 shifted for structures and 3×3 shifted for energies, which are extrapolated from a Gaussian smearing of 0.2 eV. Each energy had a search for lower electronic states. rev-vdW-DF2's also tested for a magnet, and the other methods have spin only where it found one. Free molecules and solids were relaxed in rev-vdW-DF2 too, in cells and meshes of their own, and each method has one cutoff for them and the slab. Atoms count as bonded within 1.22 times the sum of their covalent radii plus 0.1 Å, and hollows of different stacking aren't told apart. Wavenumbers are with the slab held still, so by the reduced mass the stretch of a bond to one of its atoms is too low, by up to about half where that atom is much the lighter.", "search": "The learned potential PET-MAD relaxed 64 starts, which were made by docking it at random sites. It then tried 32 changes to the lowest. Another learned potential relaxed 96 more starts. DFT relaxed 3 of the proposed structures.", "known_errors": ["Against 9 binding energies of H, O and small molecules on Ru, Rh and Ir, derived from measurements, the mean absolute error was 0.33 eV (29% of the mean size) in rev-vdW-DF2, 0.49 (43%) in r²SCAN+rVV10, 0.33 (29%) in optB88-vdW and 0.29 (25%) in RPBE. In rev-vdW-DF2, all of them were too strong. RPBE's error is mostly that of NH₃ and two alkanes, which it binds too weakly or not at all. In rev-vdW-DF2, 7 differences between them of over 0.2 eV (0.61 on average) were 25% off, and 100% had the right sign. So rev-vdW-DF2 missed our pass mark (0.2 eV and 25%, with differences under 50% off and 85% right in sign). Trends between faces are barely tested. No measured case had a halogen, a precursor or a large ligand, or was on Mo or a compound.", "A random 75 early fragments were searched again, about three times as hard and from another seed. In rev-vdW-DF2 that found a state over 0.1 eV lower (3% of a mean formation energy) in 6 of them, by at most 0.8 eV. The larger ones among them had had about 50 to 65 starts on PET-MAD, where later ones have 112."], "formation_energy_eV": {"reaction": "4 CH4(g) + 2 NH3(g) → CNC(CH2)NC* + 10 H2(g)", "rev-vdW-DF2": 5.25, "r²SCAN+rVV10": 5.84, "optB88-vdW": 5.37, "RPBE": 7.41, "range": "2.16 eV, 36% of their mean size (0.59 eV without RPBE)", "signs": "agree"}, "in_rev-vdW-DF2": {"bonded": "C to 3 Ru (×2); N to 1 Ru (×2); C to 1 Ru", "bonds_to_the_slab_Å": {"C1–Ru(s)": [2.0, 2.04, 2.1], "N2–Ru(s)": [2.15], "C4–Ru(s)": [2.25], "N7–Ru(s)": [2.15], "C8–Ru(s)": [2.0, 2.04, 2.1]}, "own_bonds_Å": {"C1–N2": 1.36, "N2–C3": 1.4, "C3–C4": 1.46, "C4–H5": 1.09, "C4–H6": 1.09, "C3–N7": 1.4, "N7–C8": 1.36}, "bader_charge_e": -1.32, "bader_charges_e": {"C1": 0.03, "N2": -1.03, "C3": 0.71, "C4": -0.14, "H5": 0.05, "H6": 0.05, "N7": -1.03, "C8": 0.03}, "work_function_eV": {"clean": 5.3, "with_it": 5.24}, "d_band_centre_of_the_bonded_atoms_when_clean_eV": -1.46, "largest_move_of_a_slab_atom_Å": 0.13, "wavenumbers_cm-1": "162 237 290 315 395 414 442 493 505 507 590 603 661 697 794 914 942 1138 1176 1197 1233 1397 2999 3082", "poses_and_their_eV_above_it_on_the_structures_mesh": [["C to 3 Ru (×2); N to 1 Ru (×2); C to 1 Ru", 0.0], ["C to 3 Ru (×2); N to 1 Ru (×2)", 0.37], ["C to 3 Ru (×2); N to 1 Ru (×2); C to 1 Ru", 0.44]], "structure_Å": "C1 0.00 0.00 1.33; N2 -1.04 -0.47 2.06; C3 -2.23 0.26 2.13; C4 -3.48 -0.46 2.27; H5 -3.37 -1.46 2.72; H6 -4.29 0.13 2.71; N7 -2.26 1.65 2.06; C8 -1.33 2.31 1.33; Ru(s) -1.36 -0.86 -0.03; Ru(s) 0.09 1.59 0.11; Ru(s) 1.42 -0.81 0.12; Ru(s) -4.03 -0.79 0.11; Ru(s) -2.75 1.57 -0.02; Ru(s) -1.32 3.95 0.12"}, "run_times": ["a search for a fragment's poses with the learned potential PET-MAD (72 atoms): 233 s on 16 vCPUs (AMD EPYC).", "relaxations with a learned potential, and not DFT (72 atoms): 21 s on one shared H100.", "rev-vdW-DF2 relaxation of a slab, 4 runs (64 to 72 atoms): 29 to 81 s each on 16 vCPUs (AMD EPYC, Intel Xeon).", "rev-vdW-DF2 single point on a slab, with a search for lower electronic states, 3 runs (64 to 72 atoms): 18 to 319 s each on 16 vCPUs (AMD EPYC).", "r²SCAN+rVV10 single point on a slab, with a search for lower electronic states, 2 runs (64 to 72 atoms): 115 to 145 s each on 16 vCPUs (AMD EPYC).", "optB88-vdW single point on a slab, with a search for lower electronic states, 2 runs (64 to 72 atoms): 35 to 73 s each on 16 vCPUs (AMD EPYC).", "RPBE single point on a slab, with a search for lower electronic states, 2 runs (64 to 72 atoms): 31 to 34 s each on 16 vCPUs (AMD EPYC).", "rev-vdW-DF2 force constants of an adsorbate by finite differences in the DFT code, 2 runs (72 atoms): 297 to 315 s each on 16 vCPUs (AMD EPYC)."]}